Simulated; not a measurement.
{"formula": "Cu3Ag", "space_group": "C2/c", "property": "Bader charges", "method": {"name": "r²SCAN, with Bader's analysis of the density", "program": "our DFT code", "known_error": "In our tests on over 100 crystals, our DFT code's and VASP's mean charges of an element differed by 0.01 e in the median, and by about 0.3 e at most, in perchlorates, where our DFT code's match a calculation with all the electrons."}, "notes": ["A Bader charge is not an oxidation state: in a salt it's usually smaller, and in an alloy it also counts how the atoms share the space.", "Our own script averages the atoms' charges, and gives any maximum of the density on a bond between two like atoms of a non-metal or metalloid to those atoms.", "Electrons between the atoms, as in an electride, count as an atom's unless the density has a maximum there."], "caution": "The crystal's structure or ground state is in some doubt; see the notes after the results.", "structure": {"cell": {"a": 9.139, "b": 5.283, "c": 4.598, "beta": 110.66}, "sites": [["Cu", "4e", 0, 0.1229, 0.25], ["Cu", "8f", 0.2456, 0.1184, 0.7308], ["Ag", "4e", 0, 0.6358, 0.25]], "relaxed_in": "r²SCAN", "starting_structure": "a calculated one from the Open Quantum Materials Database"}, "values": {"mean_charges_e": {"Cu": 0.04, "Ag": -0.13}, "mean_basin_volumes_Å3": {"Cu": 12.2, "Ag": 15.4}}, "ground_state": {"method": "r²SCAN", "program": "our DFT code", "energy_above_hull_meV_per_atom": 105, "magnetic_order": "none"}, "notes_on_the_results": {"notes": ["The remaining notes are on the crystal's structure and ground state.", "Another structure of this formula, one from OQMD in space group P4/nmm, lies 47 meV per atom below the crystal."]}, "run_times": {"this_property": ["Our DFT code, r²SCAN single point with Bader charges (8 atoms, 900 k-points): 22 s on 16 vCPUs (Intel Xeon)."]}}